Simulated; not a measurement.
{"formula": "Y6GeSe3S2", "space_group": "C2/m", "property": "band gap", "method": {"name": "HSE06, without phonons or spin–orbit coupling", "program": "dft", "known_error": "In our tests HSE06 closed several narrow gaps, of up to 0.3 eV, and an optical one of 0.75 eV. A zero can also be false where the real crystal has a lower symmetry."}, "notes": ["The calculation keeps the crystal's symmetry, so it could miss a gap that needs orbitals or charges to order, or atoms to pair."], "values": {"band_gap_eV": 0.0}, "structure": {"cell": {"a": 6.965, "b": 12.052, "c": 7.066, "beta": 109.13}, "sites": [["Y", "4i", 0.2563, 0, 0.7682], ["Y", "8j", 0.2438, 0.1669, 0.2315], ["Ge", "2a", 0, 0, 0], ["Se", "2d", 0, 0.5, 0.5], ["Se", "4h", 0, 0.167, 0.5], ["S", "4g", 0, 0.3334, 0]], "relaxed_in": "r²SCAN", "starting_structure": "a calculated one from the Alexandria database"}, "ground_state": {"method": "r²SCAN", "program": "dft", "energy_above_hull_meV_per_atom": 2, "band_gap_eV": 0.0, "magnetic_order": "none"}, "run_times": {"this_property": ["HSE06 single point with band energies (12 atoms, 63 k-points, bands at 11 k-points): 35 s on 16 vCPUs (AMD EPYC)."]}}